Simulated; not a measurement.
{"material": "Immm Nb₃B₄(001) on Fm-3m YP(100)", "family": "joints between two conductors", "design": {"substrate": "YP", "film": "Nb3B4", "fit": 1}, "method": "One abrupt interface between two stoichiometric slabs in vacuum, at 0 K, with the film strained to the substrate. Indices are on the axes of each space group's standard setting. Each crystal was relaxed beforehand in r²SCAN+rVV10 in VASP. The learned potential PET-MAD ranked its faces and endings, and with D3 chose the arrangement, and but for magnetic metals and some other magnets set the film's thinning and inner displacements and each slab's far face, which DFT holds as they are. r²SCAN+rVV10 in our DFT code (PAW, 480 eV, dipole correction) relaxed up to 6 Å on each side of the interface, and the same atoms of each slab alone, for up to three pairs of endings. The values are those of the pair with the highest work of separation less the cost of its two cuts, which is the potential's less what the bare slabs gain in DFT.", "check_against_measurements": {"summary": "The works were compared with published values for 30 pairs. The 6 pairs of solid elements, whose values rest on estimated surface energies, were 0.27 J/m² off (root mean square), but the 24 of a metal on a carbide, nitride or boride, mostly measured as liquid drops and then raised by 28% (the median by which the solid metals' calculated surface energies exceed their liquids' measured surface tensions), were 1.3 J/m² too high on average, and their differences hardly beat predicting none (1.15 against 1.26 J/m²). The work functions of 41 faces, nearly all of elements, were 0.31 eV off, and 0.11 eV too low on average. Works between other compounds, and the distance, are unchecked. About a fifth of the library was added after this comparison: most of its magnets, ordered alloys and semimetals, every crystal of over 24 atoms, and those with Pr, Nd or a noble gas.", "properties": {"work of separation": {"bar": "missed, with an error in a change of 1.18 J/m², against a bar of 0.45 and 1.44 for predicting no change", "least_change_taken_as_resolved": "1.45 J/m²"}, "contact potential": {"bar": "missed, with an error in a change of 0.41 eV, against a bar of 0.30 and 0.82 for predicting no change", "least_change_taken_as_resolved": "0.45 eV"}}}, "warnings": ["Nothing tests how far the two crystals would react in time, or whether this interface could be grown. Other faces, endings or oxygen contents can give very different values."], "caution": "Some of these results are doubtful; see the notes after them.", "substrate": {"formula": "YP", "space_group": "Fm-3m", "lattice_lengths_A": [5.67, 5.67, 5.67], "face": "(100)", "cells_in_the_ending": 1, "outer_planes_before_relaxing": "YP, YP at 2.8 Å", "on_the_relaxed_bare_face": "each element's outermost atom lies at a depth of 0.0 Å for P and 0.1 Å for Y", "bare_work_function_eV": 4.03}, "film": {"formula": "Nb3B4", "space_group": "Immm", "lattice_lengths_A": [3.141, 3.298, 14.069], "face": "(001)", "cells_in_the_ending": 1, "outer_planes_before_relaxing": "Nb, B at 0.7 Å, B at 1.7 Å, Nb at 2.6 Å", "on_the_relaxed_bare_face": "each element's outermost atom lies at a depth of 0.0 Å for Nb and 0.7 Å for B", "note": "The lattice lengths are the unstrained crystal's, and the bare levels the strained film's.", "bare_work_function_eV": 4.21}, "fit": "8 cells of Nb₃B₄(001) on 5 of YP(100), with [1-10] along [01-3], in 80.4 Å² and 162 atoms; the film is strained by +0.9% and −3.9% in the plane and +0.9% along its normal", "values": {"work_of_separation_J_per_m2": 2.41, "shortest_distance_across_A": 2.54, "contact_potential_eV": 0.18}, "standard_errors": {}, "definitions": {"work_of_separation_J_per_m2": "The energy to part the interface into two relaxed slabs, with the film still strained.", "shortest_distance_across_A": "The shortest distance between an atom of the substrate and one of the film.", "contact_potential_eV": "The film's work function less the substrate's, on the bare faces that join."}, "search": ["the learned potential PET-MAD, with D3's dispersion, relaxed 32 placings, and has a work of separation of 2.46 J/m² for this one", "YP ends, before relaxing and in one cell of its face, in YP, YP at 2.8 Å", "Nb₃B₄ ends, before relaxing and in one cell of its face, in Nb, B at 0.7 Å, B at 1.7 Å, Nb at 2.6 Å"], "other_endings": [], "bonding": "shortest distance across 2.54 Å (B–P, the film's atom first); contacts within 1.17 times their covalent radii and 0.7 Å of both atoms' shortest: Nb–P 10.0 per nm² at 2.57–2.77 Å, Nb–Y 5.0 per nm² at 2.99 Å, B–Y 1.2 per nm² at 3.14 Å", "structure": {"cell_A": [[4.009, 8.018, 0.0], [-8.018, 4.009, 0.0], [0.0, 0.0, 40.32]], "symbols": "Y P Y P Y P Y P Y P Y P Y P Y P Y P Y P Y P Y P Y P Y P Y P Y P Y P Y P Y P Y P Y P Y P Y P Y P Y P Nb B B Nb B B Nb Nb B B Nb B B Nb Nb B B Nb B B Nb Nb B B Nb B B Nb Nb B B Nb B B Nb Nb B B Nb B B Nb Nb B B Nb B B Nb Nb B B Nb B B Nb Nb B B Nb B B Nb Nb B B Nb B B Nb Nb B B Nb B B Nb Nb B B Nb B B Nb Nb B B Nb B B Nb Nb B B Nb B B Nb Nb B B Nb B B Nb Nb B B Nb B B Nb", "substrate_atoms": 50, "positions_from_the_learned_potential_A": [[-4.01, 4.01, 7.2], [-2.0, 6.02, 7.09], [-2.0, 6.02, 9.93], [-4.01, 4.01, 9.96], [-4.01, 4.01, 12.78], [-2.0, 6.01, 12.78], [-2.02, 6.03, 15.62], [-4.01, 4.01, 15.67], [-4.0, 4.0, 18.5], [-1.97, 6.17, 18.58], [-4.01, 8.02, 7.2], [-2.0, 10.03, 7.09], [-2.0, 10.02, 9.93], [-4.01, 8.02, 9.96], [-4.01, 8.02, 12.78], [-2.0, 10.02, 12.78], [-1.98, 10.0, 15.63], [-4.04, 8.02, 15.58], [-4.13, 7.88, 18.27], [-2.03, 9.85, 18.58], [-0.0, 0.0, 7.2], [-6.01, 6.02, 7.09], [-6.01, 6.02, 9.93], [-0.0, 0.0, 9.96], [0.0, 0.0, 12.78], [-6.01, 6.01, 12.78], [-6.03, 5.99, 15.63], [-4.01, 11.99, 15.58], [-3.86, 11.89, 18.27], [-6.18, 6.06, 18.6], [-0.0, 4.01, 7.2], [2.0, 6.02, 7.09], [2.0, 6.02, 9.93], [-0.0, 4.01, 9.96], [-0.0, 4.01, 12.78], [2.0, 6.01, 12.78], [2.01, 6.01, 15.51], [0.0, 4.04, 15.57], [-0.14, 4.13, 18.27], [2.01, 6.0, 19.25], [-0.0, 8.02, 7.2], [-2.0, 2.01, 7.09], [-2.0, 2.01, 9.93], [-0.0, 8.02, 9.96], [-0.0, 8.02, 12.78], [-2.0, 2.0, 12.78], [-1.98, 2.02, 15.63], [0.03, 8.01, 15.58], [0.13, 8.14, 18.27], [-1.83, 1.94, 18.59], [-2.0, 8.0, 33.23], [0.0, 6.99, 32.52], [-0.5, 8.5, 31.56], [-1.5, 6.5, 30.66], [0.5, 5.49, 29.75], [-3.0, 5.99, 28.79], [-1.0, 4.99, 28.04], [0.0, 6.99, 26.21], [-2.0, 8.0, 25.47], [-1.5, 6.49, 24.5], [-3.49, 7.5, 23.59], [-1.5, 6.48, 22.7], [-0.98, 4.92, 21.77], [-2.93, 5.99, 20.96], [-4.01, 3.99, 33.23], [-2.0, 2.99, 32.52], [-2.5, 4.49, 31.56], [-3.5, 2.49, 30.66], [-1.5, 1.48, 29.75], [-1.0, 10.0, 28.79], [1.01, 9.0, 28.04], [-2.0, 2.99, 26.21], [-4.0, 3.99, 25.46], [-3.51, 2.49, 24.49], [-5.5, 3.5, 23.57], [-3.52, 2.49, 22.65], [0.93, 8.98, 21.77], [-1.07, 10.01, 20.96], [-1.0, 4.99, 33.23], [1.0, 3.99, 32.52], [0.5, 5.49, 31.56], [-0.5, 3.49, 30.66], [-6.51, 6.5, 29.75], [-2.0, 2.99, 28.79], [0.0, 1.98, 28.04], [1.01, 3.99, 26.21], [-1.0, 4.99, 25.46], [-0.5, 3.48, 24.5], [-2.5, 4.48, 23.57], [-0.48, 3.48, 22.67], [0.0, 1.99, 21.79], [-1.99, 2.91, 20.96], [2.01, 5.99, 33.23], [-4.01, 9.0, 32.52], [-4.51, 10.5, 31.56], [-5.51, 8.5, 30.66], [-3.5, 7.5, 29.75], [1.01, 3.99, 28.79], [-5.01, 7.0, 28.04], [-4.0, 9.0, 26.21], [2.01, 5.99, 25.47], [-5.5, 8.5, 24.51], [0.5, 5.49, 23.6], [-5.49, 8.5, 22.7], [-4.93, 7.02, 21.77], [1.14, 3.96, 20.95], [1.01, 9.0, 33.23], [3.01, 8.0, 32.52], [-1.5, 1.48, 31.56], [1.51, 7.5, 30.66], [-4.51, 10.5, 29.75], [0.0, 7.0, 28.79], [2.01, 5.99, 28.04], [3.01, 8.0, 26.21], [1.0, 9.0, 25.46], [1.5, 7.5, 24.51], [-0.51, 8.49, 23.59], [1.49, 7.5, 22.7], [2.01, 5.99, 21.85], [0.0, 6.86, 20.97], [0.0, 1.98, 33.23], [-6.01, 4.99, 32.52], [-6.51, 6.5, 31.56], [-7.51, 4.49, 30.66], [-5.51, 3.49, 29.75], [3.01, 8.0, 28.79], [-3.0, 11.0, 28.04], [-6.01, 4.99, 26.21], [0.0, 1.98, 25.46], [-7.52, 4.5, 24.5], [-1.51, 1.49, 23.6], [-7.53, 4.5, 22.67], [-3.03, 11.07, 21.77], [2.88, 8.03, 20.95], [-5.01, 7.0, 33.23], [-3.0, 5.99, 32.52], [-3.5, 7.5, 31.56], [-4.51, 5.49, 30.66], [-2.5, 4.49, 29.75], [-6.01, 4.99, 28.79], [-4.01, 3.99, 28.04], [-3.0, 5.99, 26.21], [-5.0, 6.99, 25.46], [-4.5, 5.49, 24.49], [-6.5, 6.49, 23.6], [-4.49, 5.49, 22.65], [-4.0, 3.99, 21.65], [-6.02, 5.07, 20.96], [-3.0, 11.01, 33.23], [-1.0, 10.0, 32.52], [-5.51, 3.49, 31.56], [-2.5, 9.5, 30.66], [-0.5, 8.5, 29.75], [-4.01, 9.0, 28.79], [-2.0, 8.0, 28.04], [-1.0, 10.0, 26.21], [-3.0, 11.01, 25.46], [-2.5, 9.51, 24.51], [-4.5, 10.51, 23.6], [-2.5, 9.52, 22.7], [-2.0, 8.0, 21.78], [-4.0, 9.14, 20.97]], "relaxed_positions_A": [[-4.01, 4.01, 7.2], [-2.0, 6.02, 7.09], [-2.0, 6.02, 9.93], [-4.01, 4.01, 9.96], [-4.01, 4.01, 12.78], [-2.0, 6.01, 12.78], [-2.02, 6.02, 15.61], [-4.01, 4.01, 15.67], [-4.01, 4.0, 18.49], [-1.97, 6.16, 18.59], [-4.01, 8.02, 7.2], [-2.0, 10.03, 7.09], [-2.0, 10.02, 9.93], [-4.01, 8.02, 9.96], [-4.01, 8.02, 12.78], [-2.0, 10.02, 12.78], [-1.98, 10.01, 15.61], [-4.04, 8.02, 15.59], [-4.13, 7.88, 18.28], [-2.03, 9.86, 18.59], [-0.0, 0.0, 7.2], [-6.01, 6.02, 7.09], [-6.01, 6.02, 9.93], [-0.0, 0.0, 9.96], [0.0, 0.0, 12.78], [-6.01, 6.01, 12.78], [-6.02, 5.99, 15.6], [-4.01, 12.0, 15.59], [-3.87, 11.91, 18.28], [-6.16, 6.04, 18.58], [-0.0, 4.01, 7.2], [2.0, 6.02, 7.09], [2.0, 6.02, 9.93], [-0.0, 4.01, 9.96], [0.0, 4.01, 12.78], [2.0, 6.01, 12.78], [2.01, 6.01, 15.48], [0.01, 4.03, 15.59], [-0.14, 4.12, 18.28], [2.01, 6.0, 19.33], [-0.0, 8.02, 7.2], [-2.0, 2.01, 7.09], [-2.0, 2.01, 9.93], [-0.0, 8.02, 9.96], [0.0, 8.02, 12.78], [-2.0, 2.0, 12.78], [-1.99, 2.02, 15.6], [0.03, 8.01, 15.59], [0.13, 8.14, 18.29], [-1.85, 1.97, 18.57], [-2.0, 8.0, 33.28], [0.0, 7.0, 32.57], [-0.5, 8.51, 31.61], [-1.5, 6.5, 30.7], [0.5, 5.5, 29.8], [-3.0, 6.0, 28.84], [-1.0, 5.0, 28.09], [0.0, 7.0, 26.26], [-2.0, 8.0, 25.5], [-1.5, 6.49, 24.53], [-3.5, 7.5, 23.63], [-1.5, 6.48, 22.71], [-0.98, 4.92, 21.77], [-2.93, 6.01, 20.97], [-4.01, 4.0, 33.28], [-2.0, 2.99, 32.57], [-2.5, 4.5, 31.61], [-3.5, 2.49, 30.7], [-1.5, 1.49, 29.8], [-1.0, 10.01, 28.84], [1.0, 9.01, 28.09], [-2.0, 2.99, 26.26], [-4.01, 3.99, 25.48], [-3.51, 2.49, 24.51], [-5.51, 3.5, 23.6], [-3.52, 2.49, 22.64], [0.93, 8.98, 21.77], [-1.08, 9.99, 20.97], [-1.0, 5.0, 33.28], [1.0, 3.99, 32.57], [0.5, 5.5, 31.61], [-0.5, 3.49, 30.7], [-6.51, 6.5, 29.8], [-2.0, 2.99, 28.84], [0.0, 1.99, 28.09], [1.0, 3.99, 26.26], [-1.0, 4.99, 25.49], [-0.5, 3.49, 24.53], [-2.5, 4.49, 23.6], [-0.48, 3.48, 22.68], [0.0, 1.99, 21.8], [-1.97, 2.91, 20.96], [2.01, 6.0, 33.28], [-4.01, 9.0, 32.57], [-4.51, 10.51, 31.61], [-5.51, 8.51, 30.7], [-3.51, 7.5, 29.8], [1.0, 3.99, 28.84], [-5.01, 7.0, 28.09], [-4.01, 9.01, 26.26], [2.01, 6.0, 25.5], [-5.51, 8.5, 24.53], [0.49, 5.5, 23.63], [-5.5, 8.5, 22.7], [-4.93, 7.03, 21.77], [1.11, 3.97, 20.99], [1.0, 9.01, 33.28], [3.01, 8.0, 32.57], [-1.5, 1.49, 31.61], [1.51, 7.5, 30.7], [-4.51, 10.51, 29.8], [0.0, 7.0, 28.84], [2.01, 6.0, 28.09], [3.01, 8.0, 26.26], [1.0, 9.01, 25.5], [1.5, 7.5, 24.53], [-0.5, 8.5, 23.63], [1.49, 7.51, 22.7], [2.01, 6.0, 21.88], [-0.0, 6.89, 21.0], [0.0, 1.99, 33.28], [-6.01, 5.0, 32.57], [-6.51, 6.5, 31.61], [-7.51, 4.5, 30.7], [-5.51, 3.49, 29.8], [3.01, 8.0, 28.84], [-3.0, 11.01, 28.09], [-6.01, 5.0, 26.26], [0.0, 1.99, 25.49], [-7.52, 4.5, 24.53], [-1.51, 1.49, 23.63], [-7.53, 4.51, 22.68], [-3.02, 11.08, 21.78], [2.9, 8.02, 20.99], [-5.01, 7.0, 33.28], [-3.01, 6.0, 32.57], [-3.51, 7.5, 31.61], [-4.51, 5.5, 30.7], [-2.5, 4.5, 29.8], [-6.01, 5.0, 28.84], [-4.01, 3.99, 28.09], [-3.0, 6.0, 26.26], [-5.01, 7.0, 25.5], [-4.5, 5.49, 24.51], [-6.5, 6.5, 23.63], [-4.49, 5.49, 22.64], [-4.01, 3.99, 21.64], [-6.04, 5.08, 20.97], [-3.0, 11.01, 33.28], [-1.0, 10.01, 32.57], [-5.51, 3.49, 31.61], [-2.5, 9.51, 30.7], [-0.5, 8.51, 29.8], [-4.01, 9.01, 28.84], [-2.0, 8.0, 28.09], [-1.0, 10.01, 26.26], [-3.0, 11.01, 25.49], [-2.5, 9.51, 24.53], [-4.5, 10.51, 23.63], [-2.5, 9.52, 22.71], [-2.0, 8.0, 21.81], [-4.0, 9.12, 21.0]], "largest_force_eV_per_A": 0.033}, "notes_on_the_results": {"warnings": ["YP has few states at its Fermi level, which its faces, strain or doping can therefore move, and it's calculated without spin–orbit coupling."]}, "run_times": ["structure search with the learned potential PET-MAD and D3 (162 atoms): 259 s on 16 vCPUs (Intel Xeon).", "r²SCAN+rVV10 relaxation of a slab in our DFT code, 3 runs (50 to 162 atoms): 28 to 180 s each on 16 vCPUs (Intel Xeon).", "r²SCAN+rVV10 single point of a slab in our DFT code (162 atoms): 307 s on 60 vCPUs (Intel Xeon).", "r²SCAN+rVV10 single point of a slab in our DFT code, 2 runs (50 to 112 atoms): 136 to 252 s each on 16 vCPUs (Intel Xeon)."]}